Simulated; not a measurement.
{"title": "Dissociative adsorption, on bare W(110): SiMe₃(NMe₂) dissociates at its bond to NMe₂", "sort": "dissociative adsorption", "process": "Steps of this sort occur in an inhibitor's adsorption for area-selective deposition. These molecules and this surface are one of many combinations that were calculated for comparison, and need not be a working process.", "equation": "SiMe₃(NMe₂) → SiMe₃* + NMe₂*", "notation": "A star marks what is bound to the surface. Me is methyl and NMe₂ is dimethylamido.", "surface": "bare W(110)", "molecules": ["SiMe₃(NMe₂), (dimethylamino)trimethylsilane (DMATMS)"], "series": [{"series": "on several surfaces: SiMe₃(NMe₂) dissociates at its bond to NMe₂", "what_changes": "the surface", "here": "bare W(110)"}, {"series": "on bare W(110): SiMe₃L dissociates at its bond to L", "what_changes": "the ligand L", "here": "NMe₂"}], "method": {"slab": "The slab was cut from the bulk crystal, with 4 atomic layers. The lowest 2 are held at the bulk's places. The cell has r²SCAN+rVV10's own lattice constants. For this record DFT relaxed all but the 32 held atoms of the slab's 64 (W₆₄), in a periodic cell of 10.95 by 10.95 Å at 109° (1.13 nm²) that is 25 Å high.", "dft": "Plane-wave PAW DFT in our DFT code, with a cutoff of 510 eV (around which the plane waves fade out), a 3×3 mesh of k-points centred on Γ, Gaussian smearing of 0.2 eV and a dipole correction. Each gas is one molecule in a box, at the same cutoff. Structures were converged on r²SCAN+rVV10's own forces, to 0.03 eV/Å unless a doubt says otherwise, by our optimiser, in which a learned potential only chooses the next point. Each energy is then a single point with a search for lower electronic states, magnetic ones included. The values in rev-vdW-DF2 and RPBE are such single points on r²SCAN+rVV10's structures, and not those methods' own minima or saddles. RPBE has no dispersion term, so can put a state that dispersion binds, as it does a large adsorbed molecule, far too high.", "search": "Paths were searched with the potential PET-MAD (PET-MAD-S 1.6, learned from r²SCAN without spin), with D3(BJ) added. From 4 choices of reacting atoms it relaxed 336 poses with the bonds half made, tried to climb from 48 of them to saddles, and drove the bonds from 30 other starts, and found 10 paths, repeats included. The choices were of these sorts: over one W atom; with the molecule's Si brought to a W atom bonded to ten W, and its N to a W atom bonded to ten W; with only the ligand brought to a W atom bonded to ten W. A second learned potential made 97 further searches for saddles and relaxed 200 poses of the adsorbed gas. One of the lowest paths was then tried in DFT. A path, or another reaction altogether, may exist.", "warnings": "The optimiser's points go through the program's interface for dynamics, which can warn of a trajectory's energy whenever the search jumps to an unrelated structure. A real change of electronic state at a given structure shows against its single point, and is then listed as a doubt."}, "known_errors": ["This sort of step missed our check against measurements. Against 10 barriers from the gas to the dissociation of H₂, CH₄ and NH₃ on elemental metals, derived from experiments, r²SCAN+rVV10 was off by 0.34 eV on average (55% of their mean size), and too low in 9. Of 24 differences over 0.3 eV between those cases, r²SCAN+rVV10 had the right sign in 24, and was off by 0.26 eV (35%) on average. Most of the references are for a rigid face, where ours relaxes. That of H₂ on Ru is on the way in from the gas, where ours is a later saddle. No precursor was checked.", "In 97 random steps of this kind, searched with one potential, a second search with twice the tries found a path more than 0.1 eV lower, or one with no barrier, in 16, where barriers averaged 0.9 eV. Three slower ones hadn't ended, and neither search can find a mechanism that wasn't among its routes.", "On our structures, mostly of non-metals, VASP's single points repeated 133 of r²SCAN+rVV10's barriers to 0.008 eV on average (1% of their mean size), and 159 reaction energies to 0.012 eV (1%). A finer k-mesh moved such values by under 0.01 eV on average (under 1%), and by 0.17 eV at most.", "Energies are electronic ones, extrapolated to no smearing, with no zero-point, thermal or entropy terms and no spin–orbit coupling. They hold for this slab and coverage, and the slab's size wasn't varied for this case."], "reacting_bonds": {"where_the_product's_search_began": "with only the ligand brought to a W atom bonded to ten W", "bonds_to_break": ["Si65–N79"], "pairs_that_the_search_drew_together": ["N79–W52"]}, "outcome": "No path for this step was found, so the barrier is unknown. One search ended thus: “It reacted in another way first.” The product is the lowest that a separate search with the potential found, relaxed by DFT.", "values": [{"quantity": "barrier", "definition": "No path was found.", "eV": null}, {"quantity": "adsorption energy", "definition": "The energy of the adsorbed complex less that of the reactants apart. It's negative where the gas binds, before it reacts. Only places near the reacting sites were searched.", "eV": {"r²SCAN+rVV10": -1.38, "rev-vdW-DF2": -1.11, "RPBE": 0.54}, "agreement": "The slab's 2 methods with dispersion agree on the sign, and span 0.27 eV, or 20% of r²SCAN+rVV10's value. RPBE, without dispersion, has the opposite sign to r²SCAN+rVV10."}, {"quantity": "reaction energy", "definition": "The energy of the surface after the step less that of the reactants apart. It's negative where the step releases energy.", "eV": {"r²SCAN+rVV10": -2.57, "rev-vdW-DF2": -2.18, "RPBE": -0.32}, "agreement": "The slab's 2 methods with dispersion agree on the sign, and span 0.39 eV, or 15% of r²SCAN+rVV10's value. RPBE, without dispersion, has the same sign as r²SCAN+rVV10."}], "states": {"about": "All of these are r²SCAN+rVV10's, unless a key names another method. An atom's number is its place in the cell, and a bonded neighbour is any atom within about 1.3 times the sum of the covalent radii, which at a saddle can be a mere contact. Energies count from the surface before the step, with any arriving gas far away. Where a molecule has no bound empty level, its LUMO is a state of its box. A d band's centre is taken from 10 eV below the Fermi level to 5 eV above. The dipole is the whole cell's, and is positive where its positive end is on top.", "in_order": [{"state": "the surface before the step", "is": "a minimum", "bonded_neighbours_Å": {"W52": "10 W at 2.68 to 3.16"}, "bader_charges_e": {"W52": -0.06}, "work_function_eV": 4.99, "d_band_centres_from_the_fermi_level_eV": {"W52": -0.2}, "dipole_e_Å": 0.06}, {"state": "the arriving gas", "is": "a molecule of SiC₅H₁₅N", "lengths_Å": {"Si65–N79": 1.73}, "bonded_neighbours_Å": {"Si65": "N79 1.73, C70 1.87, C66 1.87, C74 1.88", "N79": "C80 1.45, C78 1.45, Si65 1.73"}, "bader_charges_e": {"Si65": 3.02, "N79": -1.51}, "homo_lumo_gap_eV": {"r²SCAN+rVV10": 4.76}}, {"state": "the adsorbed complex", "is": "a minimum off the path, the lowest that was found with the gas whole, which may lie at another site", "energy_eV": -1.38, "lengths_Å": {"Si65–N79": 1.83, "N79–W52": 2.42, "H86–W51": 2.37}, "bonded_neighbours_Å": {"W51": "10 W at 2.66 to 3.20", "W52": "N79 2.42, 10 W at 2.74 to 3.19", "Si65": "N79 1.83, C66 1.86, C70 1.86, C74 1.88", "N79": "C78 1.48, C80 1.48, Si65 1.83, W52 2.42", "H86": "C80 1.11"}, "bader_charges_e": {"W51": -0.04, "W52": 0.19, "Si65": 2.98, "N79": -1.44, "H86": -0.02, "sum over the atoms from the gas": -0.08}, "work_function_eV": 3.5, "dipole_e_Å": 0.99}, {"state": "the surface after the step", "is": "a minimum", "energy_eV": -2.57, "lengths_Å": {"Si65–N79": 5.34, "N79–W52": 2.21}, "bonded_neighbours_Å": {"W52": "N79 2.21, 10 W at 2.69 to 3.22", "Si65": "C66 1.90, C70 1.92, C74 1.92, W60 2.62, W59 2.76, W64 2.77", "N79": "C80 1.47, C78 1.47, W56 2.21, W52 2.21"}, "bader_charges_e": {"W52": 0.27, "Si65": 1.83, "N79": -1.19, "sum over the atoms from the gas": -0.96}, "work_function_eV": 3.7, "dipole_e_Å": 0.86, "other_bonds_since_the_reactants": "W56–N79, W59–Si65, W59–C70, W59–H73, W60–Si65, W64–Si65, W64–C74 and W64–H75 formed"}]}, "structures": {"about": "Positions in Å of the reacting groups and the atoms that hold them, with the vacuum along +z. The slab is periodic in its plane, so two bonded atoms may be printed a cell apart. The minima and saddles are r²SCAN+rVV10's.", "the surface before the step": "W52 4.56 2.58 12.64; W56 7.30 2.58 12.64; W59 0.00 0.00 12.64; W60 -0.91 2.58 12.64; W64 1.83 2.58 12.64", "the surface after the step": "W52 4.60 2.62 12.70; W56 -3.66 2.55 12.73; W59 -0.01 -0.01 12.74; W60 -0.94 2.58 12.65; W64 1.86 2.59 12.74; Si65 0.25 1.77 14.84; C66 -0.93 2.60 16.08; H67 -0.96 3.68 15.94; H68 -1.95 2.21 15.96; H69 -0.59 2.37 17.09; C70 0.20 -0.07 15.38; H71 -0.67 -0.20 16.02; H72 1.12 -0.30 15.93; H73 0.12 -0.94 14.66; C74 1.95 2.46 15.38; H75 2.76 2.77 14.67; H76 2.44 1.69 15.99; H77 1.77 3.36 15.98; C78 5.96 3.72 15.38; N79 5.93 2.56 14.47; C80 5.87 1.39 15.36; H81 6.03 4.68 14.85; H82 6.82 3.66 16.06; H83 5.03 3.78 15.97; H84 5.84 0.44 14.81; H85 4.99 1.44 16.00; H86 6.77 1.33 15.99"}, "run_times": ["search for the step's paths with the learned potential PET-MAD and D3(BJ), 2 runs (86 atoms): 2,546 to 4,823 s each on 16 vCPUs (AMD EPYC).", "first guesses at the step's saddles with the learned potential PET-MAD and D3(BJ), 2 runs (86 atoms): 211 to 255 s each on 16 vCPUs (AMD EPYC, Intel Xeon).", "searches for saddles and their ends with a learned potential, and not DFT, 5 runs (86 atoms): 12 to 471 s each on one shared H100.", "turning groups about their bonds, with no energies: 2 s on 4 vCPUs (AMD EPYC).", "relaxations with a learned potential, and not DFT, 3 runs (86 atoms): 36 to 69 s each on one shared H100.", "checks of the proposed structures with the learned potential PET-MAD and D3(BJ), 3 runs (86 atoms): 16 to 69 s each on 8 vCPUs (Intel Xeon).", "r²SCAN+rVV10 relaxation in our DFT code, with the learned potential PET-MAD choosing the steps, 10 runs (64 to 86 atoms): 88 to 392 s each on 16 vCPUs (AMD EPYC, Intel Xeon).", "r²SCAN+rVV10 single point in our DFT code, with a search for lower electronic states, 10 runs (64 to 86 atoms): 454 to 934 s each on 16 vCPUs (AMD EPYC, Intel Xeon).", "r²SCAN+rVV10 relaxation of a molecule in our DFT code, with the learned potential PET-MAD choosing the steps (22 atoms): 36 s on 8 vCPUs (AMD EPYC).", "r²SCAN+rVV10 single point of a molecule in our DFT code, with a search for lower electronic states (22 atoms): 35 s on 8 vCPUs (AMD EPYC).", "r²SCAN+rVV10 search for saddles and their ends in our DFT code, with the learned potential PET-MAD choosing the steps, 2 runs (86 atoms): 2,995 to 8,811 s each on 16 vCPUs (AMD EPYC).", "search for the lowest product with the learned potential PET-MAD and D3(BJ) (86 atoms): 253 s on 16 vCPUs (Intel Xeon).", "rev-vdW-DF2 single point of a molecule in our DFT code, with a search for lower electronic states (22 atoms): 20 s on 8 vCPUs (AMD EPYC).", "RPBE single point of a molecule in our DFT code, with a search for lower electronic states (22 atoms): 12 s on 8 vCPUs (AMD EPYC).", "rev-vdW-DF2 single point in our DFT code, with a search for lower electronic states, 4 runs (64 to 86 atoms): 357 to 394 s each on 16 vCPUs (AMD EPYC).", "RPBE single point in our DFT code, with a search for lower electronic states, 4 runs (64 to 86 atoms): 319 to 421 s each on 16 vCPUs (AMD EPYC).", "r²SCAN+rVV10 force constants by finite differences in our DFT code, 4 runs (64 to 86 atoms): 196 to 2,354 s each on 16 vCPUs (AMD EPYC, Intel Xeon).", "r²SCAN+rVV10 force constants by finite differences in our DFT code (22 atoms): 260 s on 8 vCPUs (AMD EPYC)."]}